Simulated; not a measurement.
{"formula": "ZnGeF6", "space_group": "P-31c", "property": "lattice thermal conductivity", "of": {"temperature_K": 600}, "method": {"name": "the phonons' Boltzmann equation with three-phonon, four-phonon and isotope scattering, and wave-like tunnelling between branches, on forces from r²SCAN", "program": "The DFT code, phono3py 4.13 and FourPhonon 1.3, with our own scripts for the force constants", "known_error": "In our test of r²SCAN near 300 K on 7 crystals with such strongly damped phonons, it was typically a factor of 1.4 from the measured value, and mostly too low."}, "notes": ["The crystal is taken as perfectly ordered, and any mixing of its elements on one kind of site, as in a solid solution, would usually lower the conductivity, and greatly if their masses differ widely.", "The conductivity is a mean over directions, for the perfect lattice as it is at 0 K, whether or not that survives to this temperature.", "The force constants were fitted to the forces in 84 randomly displaced supercells, with Born charges found by perturbation theory with r²SCAN.", "The strongest bonds set the cubic forces' share, which says little of a loosely held atom.", "The carriers' medians are weighted by the heat that each mode carries, and that of the free path needn't be the product of the other two. These medians follow whichever modes still carry the heat, so more scattering can raise them.", "Branches are counted from the lowest at each wavevector.", "The phonons' mesh has 405 wavevectors, and a listed mode's share of the heat is that of all its equivalent wavevectors together. The modes nearest Γ also stand for the longer waves that the mesh misses, so their shares, and those of the lowest frequencies, depend on the mesh. The four-phonon rates are sampled at random, so the lifetime and share of a mode that is scattered mostly that way can be far off.", "Tunnelling between branches is in the conductivity, and is left out of the shares of the heat and of the medians.", "Wavevectors q are in the reciprocal axes of the conventional cell.", "The remaining notes are on the crystal's structure and ground state.", "The gap of a halide in r²SCAN is typically 25 to 35% too narrow, by our tests."], "caution": "Some of these results are doubtful; see the notes after them.", "values": {"conductivity_W_per_m_K": 2.6, "conductivity_by_axis_W_per_m_K": {"a": 2.3, "b": 2.3, "c": 3.1}, "isotopically_pure_conductivity_W_per_m_K": 2.6, "conductivity_in_100_nm_grains_W_per_m_K": 2.2, "conductivity_by_axis_within_one_100_nm_grain_W_per_m_K": {"a": 2.0, "b": 2.0, "c": 2.8}, "frequency_below_which_heat_is_carried_in_100_nm_grains_cm-1": {"50%": 68, "90%": 230}, "percent_of_heat_by_the_lowest_three_branches_in_100_nm_grains": 65, "lattice_thermal_diffusivity_mm2_per_s": 0.75, "isochoric_heat_capacity_MJ_per_m3_K": 3.4, "heat_carriers": {"median_free_path_nm": 9.8, "median_speed_km_per_s": 2.5, "median_lifetime_ps": 3.3, "percent_of_heat_capacity_that_carries_half_the_heat": 1.2}, "frequency_below_which_heat_is_carried_cm-1": {"50%": 59, "90%": 191}, "percent_of_heat_by_frequency_cm-1": {"0 to 50": 38, "50 to 100": 40, "100 to 150": 9, "150 to 200": 3, "200 to 250": 2, "250 to 300": 1, "300 to 350": 1, "350 to 400": 1, "over 400": 4}, "percent_of_heat_by_branch": {"1": 30, "2": 19, "3": 21, "4": 5, "5": 7, "6": 3, "7 to 48": 16}, "modes_that_carry_the_most_heat": [{"branch": 1, "at": "q = (1/9, 0, 1/5)", "equivalent_wavevectors": 12, "frequency_cm-1": 29, "speed_km_per_s": 2.5, "lifetime_ps": 20, "percent_of_heat": 6.2}, {"branch": 1, "at": "q = (1/9, 0, 0)", "equivalent_wavevectors": 6, "frequency_cm-1": 21, "speed_km_per_s": 2.3, "lifetime_ps": 33, "percent_of_heat": 5.4}, {"branch": 3, "at": "q = (1/9, 0, 0)", "equivalent_wavevectors": 6, "frequency_cm-1": 36, "speed_km_per_s": 3.9, "lifetime_ps": 9.7, "percent_of_heat": 4.7}, {"branch": 2, "at": "q = (1/9, 0, 1/5)", "equivalent_wavevectors": 12, "frequency_cm-1": 32, "speed_km_per_s": 3.0, "lifetime_ps": 8.5, "percent_of_heat": 4.1}, {"branch": 3, "at": "q = (1/9, 0, 1/5)", "equivalent_wavevectors": 12, "frequency_cm-1": 55, "speed_km_per_s": 4.6, "lifetime_ps": 3.3, "percent_of_heat": 3.5}, {"branch": 3, "at": "q = (0, 0, 1/5)", "equivalent_wavevectors": 2, "frequency_cm-1": 39, "speed_km_per_s": 5.1, "lifetime_ps": 13, "percent_of_heat": 3.2}, {"branch": 2, "at": "q = (1/9, 0, 0)", "equivalent_wavevectors": 6, "frequency_cm-1": 29, "speed_km_per_s": 3.2, "lifetime_ps": 7.8, "percent_of_heat": 2.5}, {"branch": 1, "at": "q = (1/9, 0, 2/5)", "equivalent_wavevectors": 12, "frequency_cm-1": 45, "speed_km_per_s": 2.6, "lifetime_ps": 5.2, "percent_of_heat": 1.5}], "heat_capacity_weighted_anharmonic_linewidth_percent_of_frequency": 5.6, "cubic_forces_at_classical_thermal_displacements_percent_of_harmonic": 24, "four_phonon_percent_of_heat_carrying_phonons_scattering": 16, "tunnelling_percent_of_conductivity": 22}, "structure": {"cell": {"a": 4.846, "c": 9.027}, "sites": [["Zn", "2c", "1/3", "2/3", 0.25], ["Ge", "2b", 0, 0, 0], ["F", "12i", 0.0189, 0.3124, 0.1157]], "relaxed_in": "r²SCAN", "starting_structure": "a calculated one from the Alexandria database"}, "ground_state": {"method": "r²SCAN", "program": "dft", "energy_above_hull_meV_per_atom": 10, "magnetic_order": "none"}, "notes_on_the_results": {"notes": ["The conductivity would be 16% higher without four-phonon scattering, and 1% higher in the relaxation-time approximation.", "Our own correction for the longest sound waves, which phono3py's mesh samples poorly, gives 11% of the conductivity.", "The grains' walls are taken to scatter every phonon. The conductivity in grains includes 0.56 W/(m K) of tunnelling, which was calculated again with the walls' scattering added to the modes' widths. The values by axis within one grain include tunnelling.", "Tunnelling isn't calculated again for the mean values without four-phonon scattering and with one isotope of each element, but is held at 0.56 W/(m K).", "By the fitted force constants, the lowest optical mode at Γ is 97 cm⁻¹, moving the atoms mostly perpendicular to c, with 63% of its kinetic energy on F and 37% on Ge; and the lowest mode of the waves that double the cell, at A, is 56 cm⁻¹, moving the atoms mostly perpendicular to c, with 50% of its kinetic energy on F, 28% on Ge and 22% on Zn. A mode can be low because its atoms are heavy, so these shares needn't show which atom is held most loosely.", "At 600 K its phonons are strongly damped. Heat then also shifts their frequencies, which is left out, and can change the value by a third or more.", "A separate calculation of its harmonic spectrum, by frozen waves, found no imaginary mode at its own wavevectors.", "The remaining notes are on the crystal's structure and ground state.", "The crystal lies 10 meV per atom above another structure of this formula, one built by analogy with a form of ZnSnF₆, in space group R-3."]}, "run_times": {"this_property": ["Drawing of randomly displaced supercells: 3 s on 4 vCPUs (AMD EPYC).", "r²SCAN single point, 72 runs: from 4 s (80 atoms, 4 k-points) to 27 s (80 atoms, 6 k-points) on 16 vCPUs, summing to 12 min.", "r²SCAN single point, 16 runs (48 atoms): from 11 s (6 k-points) to 25 s (2×2×2 k-mesh) on 4 vCPUs (Intel Xeon), summing to 4.9 min.", "r²SCAN DFPT permittivity and Born charges with their ground state (16 atoms, 75 k-points, further k-points of its own for the field's response): 13 s on 16 vCPUs (Intel Xeon).", "phono3py and FourPhonon, phonon Boltzmann transport with three-phonon scattering and randomly sampled four-phonon processes, after a fit of force constants to given forces (16 atoms, 405 three-phonon q-points): 2.9 min on 16 vCPUs (AMD EPYC).", "Together these used 4.4 vCPU-hours."]}}